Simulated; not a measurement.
{"formula": "Pd5Cu6Au", "space_group": "Cmmm", "property": "relaxed structure and formation energy", "method": {"name": "r²SCAN", "program": "dft", "known_error": "On alloys and other crystals with few anions or none in our tests, it missed measured formation enthalpies by 0.05 eV per atom and volumes by 1.5% on average. Its competing phases and elements may have used any of our builds. Put on one zero, their energies agreed within 0.13 meV per atom in nine of ten, but about one magnetic run in fifty ended in another state."}, "notes": ["A learned potential took the relaxation's first steps, and DFT finished it. No distortion of lower symmetry was looked for, except any that an order of spins or orbitals brings, so the crystal may be unstable against one.", "The values with spin–orbit coupling rest on a further run, with no atom moved. All the others leave it out.", "The hull is built from a list of measured and predicted phases of these elements, in the same method. Most of those were relaxed by a learned potential and then loosely by DFT, which in a few left the potential's cell as it was.", "In our tests the cohesive energies of 22 transition metals missed by 0.4 eV per atom on average, and a compound carries its elements' errors in proportion.", "The states at the Fermi level are averaged over about 0.1 eV.", "A label such as Pd1 counts that element's sites, in the structure's order.", "The formation energy is relative to fcc Pd (ferromagnetic in r²SCAN, unlike the real metal; the moments lower that metal by about 10 meV per Pd atom), fcc Cu and fcc Au.", "Our list of phases has no other structure of this formula, so none was compared."], "values": {"formation_energy_eV_per_atom": -0.139, "energy_above_hull_meV_per_atom": 0, "cohesive_energy_eV_per_atom": 4.08, "band_gap_eV": 0.0, "states_at_fermi_level_per_eV_per_atom": 0.23, "unenhanced_sommerfeld_coefficient_mJ_per_K2_per_mol_of_atoms": 0.55, "density_g_per_cm3": 11.46, "volume_Å3_per_atom": 13.4, "magnetic_order": "none", "formation_energy_with_spin_orbit_eV_per_atom": -0.141, "band_gap_with_spin_orbit_eV": 0.0, "states_at_fermi_level_with_spin_orbit_per_eV_per_atom": 0.24, "dimensions_of_bonding": 3, "is_polar": false, "nearest_neighbours_Å": {"Pd–Cu": 2.57, "Cu–Au": 2.61}, "neighbours": {"Pd1": "8 Cu (4 at 2.57 and 4 at 2.60 Å), 4 Pd at 2.99 Å and 2 Au at 3.00 Å", "Pd2": "8 Cu (2 at 2.57 and 6 at 2.58 Å) and 6 Pd (4 at 2.99 and 2 at 3.00 Å)", "Pd3": "8 Cu (2 at 2.59, 4 at 2.60 and 2 at 2.61 Å), 2 Au at 2.99 Å and 4 Pd (2 at 2.99 and 2 at 3.00 Å)", "Cu1": "6 Pd (2 at 2.57, 2 at 2.58 and 2 at 2.61 Å), 2 Au at 2.61 Å and 6 Cu (1 at 2.94, 4 at 3.00 and 1 at 3.06 Å)", "Cu2": "7 Pd at 2.57 to 2.60 Å, 1 Au at 2.61 Å and 6 Cu at 2.96 to 3.03 Å", "Au": "8 Cu at 2.61 Å and 6 Pd (4 at 2.99 and 2 at 3.00 Å)"}, "lowest_mixture_of_other_formulas": [{"formula": "PdCu", "space_group": "Pm-3m", "share_of_atoms": 0.667, "formation_energy_eV_per_atom": -0.124, "structure_is_from": "the Materials Project"}, {"formula": "PdCu2Au", "space_group": "I4/mmm", "share_of_atoms": 0.333, "formation_energy_eV_per_atom": -0.14, "structure_is_from": "OQMD"}], "energy_above_that_mixture_meV_per_atom": -10}, "structure": {"cell": {"a": 4.227, "b": 12.683, "c": 6.001}, "sites": [["Pd", "2a", 0, 0, 0], ["Pd", "4i", 0, 0.3332, 0], ["Pd", "4j", 0, 0.3334, 0.5], ["Cu", "4l", 0, 0.5, 0.2448], ["Cu", "8n", 0, 0.1681, 0.2477], ["Au", "2d", 0, 0, 0.5]], "relaxed_in": "r²SCAN", "before_relaxation": {"source": "a calculated one from the Open Quantum Materials Database", "space_group": "Cmmm", "cell": {"a": 4.273, "b": 12.828, "c": 6.051}, "sites": [["Pd", "2a", 0, 0, 0], ["Pd", "4i", 0, 0.3333, 0], ["Pd", "4j", 0, 0.3335, 0.5], ["Cu", "4l", 0, 0.5, 0.2447], ["Cu", "8n", 0, 0.1682, 0.2476], ["Au", "2d", 0, 0, 0.5]]}}, "notes_on_the_results": {"notes": ["The relaxed crystal is itself among the listed phases, one from OQMD.", "No lower state came from starting with parallel spins."]}, "run_times": {"relaxation_and_ground_state": ["The learned potential PET-MAD, first guess at the structure, which DFT may not use (12 atoms): 17 s on 4 vCPUs (AMD EPYC).", "r²SCAN single point, 5 runs (12 atoms): from 10 s (192 k-points, light settings) to 34 s (540 k-points) on 4 vCPUs (AMD EPYC), summing to 1.7 min.", "r²SCAN relaxation (12 atoms, 216 k-points, 5 steps): 9 s on 16 vCPUs (AMD EPYC).", "r²SCAN single point with band energies (12 atoms, 270 k-points, bands at 244 k-points): 18 s on 16 vCPUs (AMD EPYC).", "r²SCAN single point with density of states (12 atoms, 144 k-points, 1,152-point k-mesh for the density of states): 12 s on 16 vCPUs (AMD EPYC).", "r²SCAN+SOC single point with density of states (12 atoms, 144 k-points, 1,152-point k-mesh for the density of states): 44 s on 16 vCPUs (AMD EPYC).", "Together these used 30 vCPU-minutes."]}}